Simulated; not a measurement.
{"formula": "TmMn4Al8", "space_group": "I4/mmm", "property": "magnetic moments under pressure", "method": {"name": "r²SCAN, from cells of slightly less and more volume with the shape and atoms relaxed, at 0 K", "program": "our DFT code", "known_error": "In our tests of r²SCAN on three strongly magnetic metals, the net moment's fall with pressure was within 12% of the measured one in two of them, but three times too small in YFe₂, and in 29 crystals whose d ln m/d ln V was 1 or more, another meta-GGA found no magnetic order in half, and typically differed by a factor of two in the rest; none of those tests used our PAW files with 4f in the core."}, "notes": ["The remaining notes are on the crystal's structure and ground state.", "Tm is calculated as trivalent, with its 4f electrons held in the core, so their moment and levels are left out. Its PAW file is pslibrary's, regenerated with an added f projector that was set by agreement with VASP.", "A non-collinear magnetic order, of which none was calculated, may be lower.", "r²SCAN can give a metal moments that are too large, or that the real one lacks, and can choose the wrong order."], "caution": "The crystal's structure or ground state is in some doubt; see the notes after the results.", "values": {"log_moment_slope_with_log_volume": 1.49, "hydrostatic_bulk_modulus_GPa": 97.3}, "structure": {"cell": {"a": 8.854, "c": 5.073}, "sites": [["Tm", "2a", 0, 0, 0], ["Mn", "8f", 0.25, 0.25, 0.25], ["Al", "8i", 0.3411, 0, 0], ["Al", "8j", 0.2798, 0.5, 0]], "relaxed_in": "r²SCAN", "starting_structure": "a calculated one from the Materials Project"}, "ground_state": {"method": "r²SCAN", "program": "our DFT code", "energy_above_hull_meV_per_atom": 0, "magnetic_order_without_4f_moments": "antiferromagnetic"}, "notes_on_the_results": {"notes": ["With 2% less and more volume (steps of 0.02 in ln V), and the shape and atoms relaxed, in the same magnetic order, the pressure changes by +2.03 and −1.86 GPa, which is a bulk modulus of 97.3 GPa. Each 1% of volume changes a by 0.31% and c by 0.38%.", "The integral of the spin density's size, which is 0.99 μB per atom, changes by −3.02% when squeezed and by +2.93% when stretched, so d ln m/d ln V is 1.49.", "The remaining notes are on the crystal's structure and ground state.", "Against the structure on which the magnetic orders were first compared, the lowest one's relaxation strains the crystal by up to 2.4% and shifts atoms by up to 0.04 Å."]}, "run_times": {"this_property": ["Our DFT code, r²SCAN relaxation in a fixed cell, 5 runs (26 atoms, 250 k-points, spin-polarised): from 29 s (1 step) to 69 s (3 steps) on 16 vCPUs (AMD EPYC), summing to 3.7 min."]}}